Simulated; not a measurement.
{"material": "ZrRuAs", "space_group": "P-62m (189)", "method": "Plane-wave PAW DFT in our DFT code, on a perfect, fully ordered crystal, which may really be disordered, or stable only at another pressure or temperature. The main method, r²SCAN, relaxed it at 0 K within its space group, and searched its primitive cell for a lower electronic or magnetic state. Its Fermi surface is in r²SCAN, PBEsol, LAK (the meta-GGA of Lebeda, Aschebrock and Kümmel), HSE06 and r²SCAN with spin–orbit coupling, all from that structure and any moments, with no further search. Spin–orbit coupling is left out unless it's named. The interpolated bands were cut into sheets at a row of energies, for a thermal mean at 295 K, and Chambers's formula was summed over the electrons' semiclassical orbits on them, without magnetic breakdown. Except in any section on phonons, the scattering isn't calculated. Every state is assumed to have either the same mean free path λ or the same relaxation time, whose size then cancels from the weak-field Hall coefficient. In r²SCAN with spin–orbit coupling the sheets are the program's coarser ones, since the run with the usual ones failed. The Hall tensors for assumed scattering in r²SCAN with spin–orbit coupling, at 295 K, and any bands' parts of them, come instead from further runs, in which our own code summed the weak-field limit of Chambers's formula over the sheets' triangles, with no orbits. Those sheets were cut at the usual accuracy, though in r²SCAN with spin–orbit coupling without the program's optional refinement.", "definitions": "The Hall tensor R is that of E = (R B) × J, and is negative for electrons. Its mean is a third of its trace. The Hall density is 1/|eR|, from that mean, and counts the carriers only for a single round pocket. ρλ is the resistivity times an equal path, and its mean is that of the mean conductivity. The Hall mobility is the size of the mean R over the mean resistivity, so in an anisotropic metal it mixes directions. It's left out where the anisotropy is extreme, or puts it above the mobility for every choice of axes. The ballistic conductance is per area of the named plane. x lies along a, y in the plane of a and b, and z at right angles to both.", "tests": "Our tests, as shares of a Hall tensor's largest component (or of 0.5e-10 m³/C, if that is more), for assumed scattering: in the main method, finer meshes and sheets moved about 4,000 metals' tensors at 0 K by a median 0.3%, about one in 100 by over 10%, and the worst by 56%. Our own sum over the triangles stands in for the orbits where the usual sheets failed, where ρλ differs over tenfold between directions, or where the tensors at 0 and 295 K lie very far apart. In PBEsol, VASP with BoltzTraP2 repeated 131 cells of up to 8 atoms within a median 2.5% for equal paths and 5% for equal times, though a tenth were over about 20% off, and the worst 73%. The finer settings moved the mean transverse magnetoresistance at 100 T nm by a median 0.3% of itself and up to 20%, where it's over 0.001%. HSE06's k-mesh is twice as coarse as the others', and neither it nor the phonons' meshes were tested.", "lab_check": "Our Hall coefficients missed their lab check, which was fixed beforehand for equal paths. In 15 nonmagnetic compounds at room temperature, two of them silicides and none an aluminide, the main method's differed from the measured ones by a median 59%, with one sign wrong, and 5 of 14 elements' signs were wrong too. For equal times the compounds' differed by 57%, with no sign wrong. With the phonons' own scattering they differed by 39%, with no sign wrong, in the 14 that gave a value. Most of the measurements are of films or were read off figures, and three doubtful ones were left out. Other studies of three of our worst misses, which we looked for only afterwards, differ from those used by up to tenfold and lie nearer to ours, so these figures may overstate our errors up to twofold.", "series": ["Crystals in P-62m with 3 Ru, 3 Zr and 1+2 X in the primitive cell: Hall coefficients"], "doubts": ["Some of these results are doubtful; see the notes after them."], "with_the_phonons'_scattering": "Its phonons weren't calculated, so its stability is unchecked too.", "Hall_coefficient_at_295_K_for_assumed_scattering_1e-10_m3_C": {"r²SCAN": {"equal_mean_free_paths": {"field along a": -0.494, "field along c": 21.2, "mean": 6.73}, "equal_relaxation_times": {"field along a": -0.707, "field along c": 20.4, "mean": 6.34}}, "PBEsol": {"equal_mean_free_paths": {"field along a": -0.53, "field along c": 23.1, "mean": 7.35}, "equal_relaxation_times": {"field along a": -0.635, "field along c": 20.8, "mean": 6.5}}, "LAK": {"equal_mean_free_paths": {"field along a": -0.629, "field along c": 18.8, "mean": 5.83}, "equal_relaxation_times": {"field along a": -0.462, "field along c": 19.5, "mean": 6.21}}, "HSE06": {"equal_mean_free_paths": {"field along a": 1.4, "field along c": 15.3, "mean": 6.03}, "equal_relaxation_times": {"field along a": 1.4, "field along c": 17.2, "mean": 6.67}}, "r²SCAN with spin–orbit coupling": {"equal_mean_free_paths": {"field along a": -1.13, "field along c": 21.9, "mean": 6.54}, "equal_relaxation_times": {"field along a": -1.38, "field along c": 20.6, "mean": 5.93}}}, "its_mean_for_equal_paths": {"sign": "All 5 methods with a value have it positive, though they share that assumption.", "range_across_methods_1e-10_m3_C": 1.52, "as_percent_of_their_mean_size": 23.0}, "from_that_mean": {"r²SCAN": {"sign": "as of holes", "Hall_density_1e22_per_cm3": 0.927, "Hall_density_per_atom": 0.152, "Hall_mobility_for_each_nm_of_path_cm2_V_s": 4.2}, "PBEsol": {"sign": "as of holes", "Hall_density_1e22_per_cm3": 0.849, "Hall_density_per_atom": 0.139, "Hall_mobility_for_each_nm_of_path_cm2_V_s": 4.59}, "LAK": {"sign": "as of holes", "Hall_density_1e22_per_cm3": 1.07, "Hall_density_per_atom": 0.175, "Hall_mobility_for_each_nm_of_path_cm2_V_s": 3.6}, "HSE06": {"sign": "as of holes", "Hall_density_1e22_per_cm3": 1.04, "Hall_density_per_atom": 0.17, "Hall_mobility_for_each_nm_of_path_cm2_V_s": 3.17}, "r²SCAN with spin–orbit coupling": {"sign": "as of holes", "Hall_density_1e22_per_cm3": 0.954, "Hall_density_per_atom": 0.157, "Hall_mobility_for_each_nm_of_path_cm2_V_s": 3.94}}, "by_band_in_r²SCAN_for_equal_paths": {"about": "The bands near the Fermi level, upwards in energy, but for those with next to no part. Two that a screw axis sticks together on a face of the zone count as one.", "bands": [{"percent_of_the_conductivity": 0.0, "part_of_the_mean_Hall_coefficient_1e-10_m3_C": 0.04}, {"percent_of_the_conductivity": 42.3, "part_of_the_mean_Hall_coefficient_1e-10_m3_C": 5.47}, {"percent_of_the_conductivity": 53.1, "part_of_the_mean_Hall_coefficient_1e-10_m3_C": 2.65}, {"percent_of_the_conductivity": 4.6, "part_of_the_mean_Hall_coefficient_1e-10_m3_C": -1.43}]}, "magnetoresistance": {"about": "The rise of the resistivity in a field, in % and to no finer than 0.001, for equal paths. It depends only on the field times the path. A mean is over fields and currents along x, y and z. These values have no lab check.", "transverse_mean": {"r²SCAN": {"100 T nm": 2.7, "1000 T nm": 59.0}, "PBEsol": {"100 T nm": 2.9, "1000 T nm": 65.0}, "LAK": {"100 T nm": 2.4, "1000 T nm": 53.0}, "HSE06": {"100 T nm": 1.6, "1000 T nm": 33.0}, "r²SCAN with spin–orbit coupling": {"100 T nm": 2.5, "1000 T nm": 57.0}}, "longitudinal_mean": {"r²SCAN": {"100 T nm": 1.4, "1000 T nm": 29.0}, "PBEsol": {"100 T nm": 1.4, "1000 T nm": 29.0}, "LAK": {"100 T nm": 1.3, "1000 T nm": 27.0}, "HSE06": {"100 T nm": 0.8, "1000 T nm": 16.0}, "r²SCAN with spin–orbit coupling": {"100 T nm": 1.2, "1000 T nm": 27.0}}, "in_r²SCAN_at_100_T_nm": {"field along x": {"current along x": 2.0, "current along y": 4.1, "current along z": 0.84}, "field along y": {"current along x": 4.1, "current along y": 1.9, "current along z": 0.84}, "field along z": {"current along x": 3.2, "current along y": 3.2, "current along z": 0.21}}}, "Fermi_surface": {"r²SCAN": {"rho_lambda_1e-16_ohm_m2": {"along a": 34.0, "along c": 7.78, "mean": 16.0}, "mean_speed_1e5_m_s": 2.66, "ballistic_conductance_1e15_S_m2": {"(0001)": 0.727, "(10-10)": 0.274, "(11-20)": 0.273, "(10-11)": 0.63}}, "PBEsol": {"rho_lambda_1e-16_ohm_m2": {"along a": 34.6, "along c": 7.71, "mean": 16.0}, "mean_speed_1e5_m_s": 2.56, "ballistic_conductance_1e15_S_m2": {"(0001)": 0.734, "(10-10)": 0.272, "(11-20)": 0.271, "(10-11)": 0.633}}, "LAK": {"rho_lambda_1e-16_ohm_m2": {"along a": 32.8, "along c": 8.06, "mean": 16.2}, "mean_speed_1e5_m_s": 2.67, "ballistic_conductance_1e15_S_m2": {"(0001)": 0.705, "(10-10)": 0.28, "(11-20)": 0.278, "(10-11)": 0.616}}, "HSE06": {"rho_lambda_1e-16_ohm_m2": {"along a": 29.7, "along c": 11.1, "mean": 19.0}, "mean_speed_1e5_m_s": 3.18, "ballistic_conductance_1e15_S_m2": {"(0001)": 0.537, "(10-10)": 0.282, "(11-20)": 0.28, "(10-11)": 0.488}}, "r²SCAN with spin–orbit coupling": {"rho_lambda_1e-16_ohm_m2": {"along a": 35.8, "along c": 8.0, "mean": 16.6}, "mean_speed_1e5_m_s": 2.66, "ballistic_conductance_1e15_S_m2": {"(0001)": 0.704, "(10-10)": 0.257, "(11-20)": 0.256, "(10-11)": 0.611}}}, "at_0_K": {"Hall_coefficient_1e-10_m3_C": {"r²SCAN": {"equal_mean_free_paths": {"field along a": -1.97, "field along c": 22.1, "mean": 6.04}, "equal_relaxation_times": {"field along a": -0.495, "field along c": 23.5, "mean": 7.49}}}, "largest_change_of_a_component_with_finer_meshes_and_sheets_in_r²SCAN": {"equal_mean_free_paths": {"1e-10_m3_C": 0.056, "percent_of_the_largest_component": 0.3}, "equal_relaxation_times": {"1e-10_m3_C": 0.057, "percent_of_the_largest_component": 0.2}}}, "copper_calculated_likewise": {"Hall_coefficient_at_295_K_1e-10_m3_C": {"with_the_phonons'_scattering": {"r²SCAN": -0.399, "PBEsol": -0.389, "RPBE": -0.477}, "equal_mean_free_paths": {"r²SCAN": -0.357, "PBEsol": -0.358, "LAK": -0.35, "HSE06": -0.375}, "equal_relaxation_times": {"r²SCAN": -0.452, "PBEsol": -0.453, "LAK": -0.444, "HSE06": -0.472}}, "transverse_magnetoresistance_at_100_T_nm_percent": {"r²SCAN": 0.027, "PBEsol": 0.027, "LAK": 0.027, "HSE06": 0.028}}, "structure_in_r²SCAN": {"conventional_cell": {"lengths_A": [6.5919, 6.5919, 3.9234], "angles_deg": [90.0, 90.0, 120.0]}, "primitive_vectors_A": [[6.5919, 0.0, 0.0], [-3.2959, 5.7087, 0.0], [0.0, 0.0, 3.9234]], "fractional_sites": [["Zr", 0.418, 0.0, 0.0], ["Zr", 0.0, 0.418, 0.0], ["Zr", 0.582, 0.582, 0.0], ["Ru", 0.7559, 0.0, 0.5], ["Ru", 0.0, 0.7559, 0.5], ["Ru", 0.2441, 0.2441, 0.5], ["As", 0.0, 0.0, 0.0], ["As", 0.3333, 0.6667, 0.5], ["As", 0.6667, 0.3333, 0.5]]}, "notes_on_the_results": {"doubts": ["In HSE06 the program warned of a possible lower state, with a gap or unpaired spins, though true metals can get that warning too. None was searched for.", "In r²SCAN its ρλ differs 4.4-fold between directions, so a polycrystal's Hall coefficient can lie far from this mean."]}, "run_times": ["r²SCAN relaxation of the crystal, with a search for lower electronic states, in our DFT code (9 atoms): 62 s on 32 vCPUs (AMD EPYC).", "r²SCAN Fermi sheets at 295 K, with their orbits in a magnetic field, in our DFT code (9 atoms): 444 s on 16 vCPUs (Intel Xeon).", "r²SCAN Fermi sheets at 0 K, with their orbits in a magnetic field, in our DFT code, 2 runs (9 atoms): 35 to 56 s each on 16 vCPUs (AMD EPYC, Intel Xeon).", "PBEsol Fermi sheets at 295 K, with their orbits in a magnetic field, in our DFT code (9 atoms): 302 s on 16 vCPUs (Intel Xeon).", "LAK Fermi sheets at 295 K, with their orbits in a magnetic field, in our DFT code (9 atoms): 194 s on 16 vCPUs (AMD EPYC).", "HSE06 Fermi sheets at 295 K, with their orbits in a magnetic field, in our DFT code (9 atoms): 202 s on 16 vCPUs (AMD EPYC).", "r²SCAN with spin–orbit coupling Fermi sheets at 295 K, with their orbits in a magnetic field, in our DFT code, in which at least one calculation stopped for want of memory: 126 s on 16 vCPUs (AMD EPYC).", "r²SCAN with spin–orbit coupling Fermi sheets at 295 K, with their orbits in a magnetic field, in our DFT code (9 atoms): 57 s on 16 vCPUs (AMD EPYC).", "r²SCAN with spin–orbit coupling Fermi sheets at 295 K, for the sum over their triangles, in our DFT code (9 atoms): 284 s on 16 vCPUs (Intel Xeon)."]}